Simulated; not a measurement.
{"formula": "Ag2HgI4", "space_group": "I-4", "property": "refractive index and optical absorption", "method": {"name": "r²SCAN with spin–orbit coupling, by independent particles, with the shift that would give HSE06's gap without the coupling, and without excitons, local fields or phonons", "program": "dft", "known_error": "In our tests it missed 15 measured gaps of compounds of Tl, Pb or Bi by 0.4 eV on average, mostly too low, and eight refractive indices were 4% too high."}, "notes": ["Each transition is smeared by 0.1 eV, which limits how well an onset is placed.", "The onsets share the error of HSE06's gap. In our tests on 80 compounds of Cu or Ag, HSE06 missed the measured gap by 0.35 eV on average, and was usually too narrow.", "The remaining notes are on the crystal's structure and ground state.", "r²SCAN+rVV10 puts Cu's and Ag's filled d levels too high, so such a compound's gap is typically 1 to 2 eV too narrow, and can close.", "With spin–orbit coupling a gap in r²SCAN+rVV10 is usually too narrow, so it needn't be nearer the real one than the gap without."], "caution": "Some of these results are doubtful; see the notes after them.", "structure": {"cell": {"a": 6.344, "c": 12.636}, "sites": [["Ag", "2a", 0, 0, 0], ["Ag", "2c", 0, 0.5, 0.25], ["Hg", "2b", 0, 0, 0.5], ["I", "8g", 0.23, 0.2703, 0.635]], "relaxed_in": "r²SCAN+rVV10", "starting_structure": "a measured one from the Crystallography Open Database"}, "values": {"refractive_index_at_long_wavelengths": 2.28, "electronic_permittivity": 5.22, "refractive_index_at_589_nm": 2.59, "refractive_index_at_589_nm_by_polarisation": {"across c": 2.58, "along c": 2.6}, "birefringence_at_long_wavelengths": 0.007, "birefringence_at_589_nm": 0.025, "abbe_number": null, "onset_of_direct_absorption_at_1_per_μm_eV": 2.01, "onset_above_band_gap_eV": 0.05, "onset_of_direct_absorption_at_10_per_μm_eV": 2.84, "direct_absorption_at_589_nm_per_μm": 2.4, "efficiency_of_an_ideal_solar_cell_0.5_μm_thick_by_direct_absorption_percent": 21.9}, "ground_state": {"method": "r²SCAN+rVV10", "program": "dft", "energy_above_hull_meV_per_atom": 5, "magnetic_order": "none"}, "notes_on_the_results": {"notes": ["Every transition is moved up by 0.62 eV, which without the coupling would make the least direct gap 2.20 eV, as in HSE06. The coupling narrows r²SCAN's least direct gap by 0.24 eV, to 1.34 eV, which the shift makes 1.96 eV. It narrows r²SCAN's band gap by 0.24 eV, and the same change turns the 2.20 eV in HSE06 into 1.96 eV.", "The polarisations' onsets lie close together: their spread, from where one reaches 1 per μm to where all do, is 0.03 eV.", "Up to 9 eV, the mean ε₂, smoothed, has peaks of 3.7 at 3.2 eV and 6.5 at 7.5 eV.", "Light of 589 nm lies above the direct gap, so the index there is the real part of a complex one, which we haven't tested and which can change fast with the wavelength. The mean index rises by 0.1490 from 656 to 486 nm, for an Abbe number of 10.6, which doesn't count, since the crystal absorbs at or near those wavelengths.", "Sunlight (AM1.5G) offers 15.4 mA/cm² above the band gap of 1.96 eV, of which a film 500 nm thick on a mirror, with no reflection at its front, absorbs 14.3. With only the radiative loss of a perfect absorber with that gap, a film's efficiency would be 21.9%.", "Without the coupling, by the same functional and shift, absorption would reach 1 per μm at 2.23 eV, which is 0.03 eV above its band gap of 2.20 eV; the index at 589 nm would be 2.52; a film's efficiency would be 17.5%."]}, "run_times": {"this_property": ["r²SCAN single point, 2 runs (7 atoms): 9 s (36 k-points) and 15 s (144 k-points) on 4 vCPUs (AMD EPYC).", "r²SCAN single point with band energies, 2 runs (7 atoms, 36 k-points): 9 s (bands at 3 k-points) and 19 s (bands at 49 k-points) on 4 vCPUs (AMD EPYC).", "HSE06 single point with band energies (7 atoms, 4×4×4 k-mesh, bands at 2 k-points): 48 s on 16 vCPUs (AMD EPYC).", "r²SCAN+SOC single point with band energies (7 atoms, 36 k-points, with a search for the band edges over many further k-points): 14 s on 16 vCPUs (AMD EPYC).", "r²SCAN+SOC single point with independent-particle optics (7 atoms, 5×5×5 k-mesh, 15×15×15 k-mesh for the optics, 88 empty bands): 13 min on 32 vCPUs (AMD EPYC).", "r²SCAN single point with independent-particle optics (7 atoms, 5×5×5 k-mesh, 15×15×15 k-mesh for the optics, 44 empty bands): 3.5 min on 16 vCPUs (AMD EPYC).", "r²SCAN single point with independent-particle optics (7 atoms, 75 k-points, 44 empty bands): 2.5 min on 4 vCPUs (AMD EPYC).", "Together these used 8.1 vCPU-hours."]}}